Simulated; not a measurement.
{"formula": "Ca2NiCuSn4", "space_group": "Amm2", "property": "Mössbauer parameters", "of": {"nucleus": "119Sn"}, "method": {"name": "r²SCAN", "program": "dft", "known_error": "In our tests its isomer shifts missed 27 measured ones by 0.12 mm/s on average, and its splittings were typically a quarter off, and too large for tin(II)."}, "notes": ["The parameters are for atoms at rest. Velocities are for the γ ray of 23.87 keV. The splitting has the sign of eQVzz, for the excited level's tabulated quadrupole moment Q of −132 mb (Stone, IAEA, INDC(NDS)-0833, 2021). A site's number counts its element's sites in the structure's order.", "The isomer shift is against CaSnO₃ or SnO₂, from the density at the nucleus by a straight line that is fitted to the measured shifts of 27 sites. How well it ranks similar crystals hasn't been tested.", "Spin–orbit coupling is left out, which can move the gradients at and beside Sn. In our tests it moved some heavy elements' by next to nothing, and Bi's in Bi₂Se₃ by over half.", "Where the asymmetry is near 1, the signs and Vzz's axis say little."], "structure": {"cell": {"a": 4.422, "b": 4.426, "c": 19.127}, "sites": [["Ca", "2a", 0, 0, 0], ["Ca", "2b", 0.5, 0, 0.2218], ["Ni", "2a", 0, 0, 0.7902], ["Cu", "2b", 0.5, 0, 0.4398], ["Sn", "2a", 0, 0, 0.3609], ["Sn", "2a", 0, 0, 0.6607], ["Sn", "2b", 0.5, 0, 0.5711], ["Sn", "2b", 0.5, 0, 0.8591]], "relaxed_in": "r²SCAN", "starting_structure": "a calculated one from the Open Quantum Materials Database"}, "values": {"sites": {"Sn1": {"isomer_shift_mm_per_s": 1.84, "quadrupole_splitting_mm_per_s": 1.36, "Vzz_1e21_V_per_m2": -15.1, "asymmetry": 0.72, "Vzz_axis": "along c"}, "Sn2": {"isomer_shift_mm_per_s": 1.95, "quadrupole_splitting_mm_per_s": 0.62, "Vzz_1e21_V_per_m2": -7.08, "asymmetry": 0.55, "Vzz_axis": "along c (towards a neighbouring Ni)"}, "Sn3": {"isomer_shift_mm_per_s": 1.92, "quadrupole_splitting_mm_per_s": 0.62, "Vzz_1e21_V_per_m2": -6.84, "asymmetry": 0.73, "Vzz_axis": "along c (towards a neighbouring Cu)"}, "Sn4": {"isomer_shift_mm_per_s": 1.85, "quadrupole_splitting_mm_per_s": 1.37, "Vzz_1e21_V_per_m2": -14.8, "asymmetry": 0.86, "Vzz_axis": "along c"}}, "mean_isomer_shift_mm_per_s": 1.89}, "ground_state": {"method": "r²SCAN", "program": "dft", "energy_above_hull_meV_per_atom": 16, "magnetic_order": "none"}, "notes_on_the_results": {"notes": ["By Löwdin's projections, Sn1's valence shell holds 1.45 s and 3.01 p electrons, of which the p orbital along the axis of Vzz holds 1.20 electrons, and the two across it 0.90 each on average; Sn2's valence shell holds 1.41 s and 3.01 p electrons, of which the p orbital along the axis of Vzz holds 1.01 electrons, and the two across it 1.00 each on average; Sn4's valence shell holds 1.45 s and 3.00 p electrons, of which the p orbital along the axis of Vzz holds 1.20 electrons, and the two across it 0.90 each on average. These counts move charge from anions to cations, so they compare only between sites with like neighbours, and to about 0.03 electron. In our tests such counts followed large changes of a gradient, but not always those of about 10%. In a few test crystals an s electron was worth about +3.6 mm/s of shift, and a p electron −0.4."]}, "run_times": {"this_property": ["r²SCAN single point with electric field gradients, 2 runs (8 atoms): 27 s (1,024 k-points) and 46 s (2,340 k-points) on 16 vCPUs (AMD EPYC).", "r²SCAN single point (8 atoms, 512 k-points): 43 s on 4 vCPUs (AMD EPYC).", "Together these used 22 vCPU-minutes."]}}